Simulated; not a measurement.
{"formula": "Ni8CuB2", "space_group": "C2/m", "property": "Bader charges", "method": {"name": "r²SCAN, with Bader's analysis of the density", "program": "our DFT code", "known_error": "In our tests on over 100 crystals, our DFT code's and VASP's mean charges of an element differed by 0.01 e in the median, and by about 0.3 e at most, in perchlorates, where our DFT code's match a calculation with all the electrons."}, "notes": ["A Bader charge is not an oxidation state: in a salt it's usually smaller, and in an alloy it also counts how the atoms share the space.", "Our own script averages the atoms' charges, and gives any maximum of the density on a bond between two like atoms of a non-metal or metalloid to those atoms.", "Electrons between the atoms, as in an electride, count as an atom's unless the density has a maximum there."], "caution": "The crystal's structure or ground state is in some doubt; see the notes after the results.", "structure": {"cell": {"a": 6.249, "b": 9.206, "c": 3.893, "beta": 104.94}, "sites": [["Ni", "4g", 0, 0.2534, 0], ["Ni", "4i", 0.3933, 0, 0.2022], ["Ni", "8j", 0.2007, 0.1296, 0.5885], ["Cu", "2a", 0, 0, 0], ["B", "4h", 0, 0.3155, 0.5]], "relaxed_in": "r²SCAN", "starting_structure": "a calculated one from the Alexandria database"}, "values": {"mean_charges_e": {"Ni": 0.06, "Cu": -0.01, "B": -0.23}, "mean_basin_volumes_Å3": {"Ni": 10.4, "Cu": 11.0, "B": 7.0}}, "ground_state": {"method": "r²SCAN", "program": "our DFT code", "energy_above_hull_meV_per_atom": 107, "magnetic_order": "ferromagnetic", "kind_of_order_is_decided_in_this_method": false}, "notes_on_the_results": {"notes": ["The remaining notes are on the crystal's structure and ground state.", "The magnetic order is undecided, since the lowest states are too close to rank with confidence. DFT often gives a metal weak moments that the real one lacks, so this one's may not be real."]}, "run_times": {"this_property": ["Our DFT code, r²SCAN single point with Bader charges (11 atoms, 896 k-points, spin-polarised): 4.2 min on 16 vCPUs (Intel Xeon)."]}}